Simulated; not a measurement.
{"formula": "HgCdTe2", "space_group": "P-4m2", "property": "barrier to an atom's migration", "of": {"atom": "Te", "mechanism": "interstitial", "path": "the easiest"}, "method": {"name": "r²SCAN+rVV10 in a supercell, on paths from nudged elastic bands in the learned potential PET-MAD", "program": "The DFT code, with UPET 0.3.1 and ASE 3.30 for the paths", "known_error": "For insulators' own interstitials we have compared only four barriers with measurements, and plain r²SCAN was 0.2 to 0.4 eV too low for F in three fluorites, and 0.06 for Ag in AgBr."}, "notes": ["The barrier is the least energy, above the lowest form of one isolated interstitial, at which the hops that were found join into an endless path. The energy to make the interstitial, its binding to other defects, and zero-point motion are left out.", "The supercell has 64 atoms and repeats every 13.1 Å, with the crystal's lattice held. The supercell is neutral, but its interstitial may pass charge to the crystal's bands, and a real one may be charged.", "The potential's own values, the hops' lengths, the neighbours at the saddle and the size corrections come from structures that the learned potential PET-MAD relaxed and DFT didn't. The potential was trained on r²SCAN.", "Each energy has its own size correction, for the strain between the defect and its periodic copies, which the potential finds in a cell of 320 atoms.", "Fixed settings of the search for hops, unless a run says otherwise: BFGS relaxes the defect's forms to 0.015 eV/Å or for 150 steps, whichever comes first. A band starts with 5 to 9 images between its ends, and has springs of 1 eV/Å² and the improved tangent. FIRE moves it to 0.3 eV/Å or for 25 steps, and then, with its top image climbing and looser limits for the others, to 0.04 eV/Å or for 80 steps. A band that passes a resting place is split there. A top image that hasn't settled is then moved on its own, by BFGS. A hop is given up if its ends relax to other places, if over 0.12 eV/Å is left on its top image, or if an atom jumps over 2.2 Å between images. In a larger cell BFGS relaxes each form and saddle to 0.01 eV/Å or for 110 steps, with a saddle kept from moving along its band. Any band still running 120 minutes into the search is stopped, and so is any relaxation at 180 minutes.", "Fixed settings of DFT's correction of a hop: it takes up to 10 quasi-Newton steps, which start from the potential's force constants and move no atom over 0.2 Å. They end once the next is predicted to change the energy by under 0.02 eV, or 0.06 after the last that is allowed, and that change is added. A saddle whose first forces reach 0.15 eV/Å (rms) is also tested by a step off it, if any step is left.", "The values leave out spin–orbit coupling.", "The remaining notes are on the crystal's structure and ground state.", "The ground state's two gaps alone don't show whether spin–orbit coupling has inverted the bands.", "With spin–orbit coupling a gap in r²SCAN+rVV10 is usually too narrow, unless the bands are inverted, so it needn't be nearer the real one than the gap without."], "caution": "Some of these results are doubtful; see the notes after them.", "values": {"barrier_eV": 0.0, "path_crosses_the_crystal": "along a, or along a like direction in a separate row", "hops_calculated_in_DFT": [{"between": "form A and form A", "atoms_move_by_Å": [1.81, 1.55, 1.41], "saddle_above_the_lowest_form_eV": 0.0}], "energy_above_the_lowest_form_eV": {"form A": 0.0, "form C": 0.1, "form B": 0.13}, "neighbours_of_the_atom_that_moves_farthest": {"at_the_limiting_saddle": "1 Hg at 2.68 Å and 4 Cd at 3.61 to 3.66 Å", "nearest_other_atom_there": "Te at 2.93 Å", "nearest_Hg_there_had_they_not_moved": "1.96 Å"}, "size_correction_in_the_barrier_eV": -0.04, "by_the_learned_potential_alone": {"barrier_eV": 0.06, "energies_along_the_limiting_hop_without_size_correction_eV": [0.0, 0.04, 0.08, 0.1, 0.06, 0.03, 0.0], "limiting_hop_bows_by_Å": 0.1}}, "structure": {"cell": {"a": 4.615, "c": 6.511}, "sites": [["Hg", "1a", 0, 0, 0], ["Cd", "1c", 0.5, 0.5, 0.5], ["Te", "2g", 0, 0.5, 0.2511]], "relaxed_in": "r²SCAN+rVV10", "starting_structure": "an ordered model of a disordered alloy, made by putting other elements into a structure from the Materials Project or the Crystallography Open Database and relaxing it with the learned potential PET-OMat"}, "ground_state": {"method": "r²SCAN+rVV10", "program": "dft", "energy_above_hull_meV_per_atom": 5, "magnetic_order": "none"}, "notes_on_the_results": {"notes": ["As the potential relaxes it, without DFT, the interstitial can rest in several forms. Form A is a pair of Te atoms 2.81 Å apart, in place of one on a site of Te. Form B, which is 0.10 eV higher, is a pair of Te atoms 2.75 Å apart, in place of one on a site of Te. Form C, which is 0.08 eV higher, is at (0.33, 0.26, 0.04), with 1 Hg at 2.68 Å and 2 Cd at 3.41 to 3.86 Å. Form D, which is 0.18 eV higher, is a pair of Te atoms 2.70 Å apart, in place of one on a site of Te.", "For the saddle, DFT's energy is that of a structure which the potential relaxed and DFT didn't, since DFT's forces on it were already small.", "The interstitial and the saddle were both started with a spin, and ended with none.", "On the potential's interstitial and saddle, r²SCAN+rVV10 found forces of 0.06 eV/Å (rms). Relaxing the interstitial in r²SCAN+rVV10 moved atoms by up to 0.12 Å. That took 1 step for the interstitial.", "Joining hops into one network in all three directions takes 0.37 eV, by a calculation that rests partly on structures which only the potential relaxed.", "For such a defect a potential can be much farther from DFT than for a simple ion in a salt. To the potential this lattice is squeezed, with a mean pressure of 0.8 GPa, which can shift its own values.", "In the supercell the potential has 0.10 eV for the saddle that limits its own easiest path, and on the same structures, with no atom moved, a second potential, PET-OMat, has 0.03 eV.", "The search follows a limited number of forms and hops, and can miss a lower path. Of 40 candidate hops, 12 were followed to a saddle.", "The remaining notes are on the crystal's structure and ground state.", "In r²SCAN+rVV10, a gap as narrow as this crystal's is often half the real one, or less."]}, "run_times": {"this_property": ["The learned potential PET-MAD, relaxations and nudged elastic bands for an interstitial's hops (65 atoms, at least 12 paths, minima and saddles relaxed again with 321 atoms): 12 min on 16 vCPUs (AMD EPYC).", "The learned potential PET-MAD, finite-difference Hessian to precondition DFT's steps, 4 runs (65 atoms): 40 to 43 s each on 4 vCPUs (AMD EPYC), summing to 2.7 min.", "r²SCAN+rVV10 single point, 7 runs (65 atoms, 4 k-points, spin-polarised): 58 to 91 s each on 16 vCPUs (AMD EPYC), summing to 8.4 min.", "Together these used 5.5 vCPU-hours."]}}